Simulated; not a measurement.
{"formula": "MnRuRhSi", "space_group": "F-43m", "property": "magnetic moments under pressure", "method": {"name": "r²SCAN, from cells of slightly less and more volume with the shape and atoms relaxed, at 0 K", "program": "dft", "known_error": "In our tests of r²SCAN on three strongly magnetic metals, the net moment's fall with pressure was within 12% of the measured one in two of them, but three times too small in YFe₂, and in 29 crystals whose d ln m/d ln V was 1 or more, another meta-GGA found no magnetic order in half, and typically differed by a factor of two in the rest."}, "notes": ["The remaining notes are on the crystal's structure and ground state.", "r²SCAN can give a metal moments that are too large, or that the real one lacks, and can choose the wrong order."], "caution": "The crystal's structure or ground state is in some doubt; see the notes after the results.", "values": {"log_moment_slope_with_log_volume": 0.42, "hydrostatic_bulk_modulus_GPa": 239}, "structure": {"cell": {"a": 5.918}, "sites": [["Mn", "4a", 0, 0, 0], ["Ru", "4c", 0.25, 0.25, 0.25], ["Rh", "4d", 0.75, 0.75, 0.75], ["Si", "4b", 0.5, 0.5, 0.5]], "relaxed_in": "r²SCAN", "starting_structure": "a calculated one from the Alexandria database"}, "ground_state": {"method": "r²SCAN", "program": "dft", "energy_above_hull_meV_per_atom": 15, "magnetic_order": "antiferromagnetic"}, "notes_on_the_results": {"notes": ["With 2% less and more volume (steps of 0.02 in ln V), and the shape and atoms relaxed, in the same magnetic order, the pressure changes by +5.02 and −4.55 GPa, which is a bulk modulus of 239 GPa.", "The integral of the spin density's size, which is 1.14 μB per atom, changes by −0.84% when squeezed and by +0.84% when stretched, so d ln m/d ln V is 0.42.", "The remaining notes are on the crystal's structure and ground state.", "In its magnetic order, a distortion strains the crystal by up to 0.3% and shifts atoms by up to 0.04 Å, which is averaged out in the structure that is given."]}, "run_times": {"this_property": ["r²SCAN relaxation in a fixed cell, 5 runs (16 atoms, 432 k-points, spin-polarised): from 18 s (1 step) to 49 s (4 steps) on 16 vCPUs, summing to 2.8 min."]}}